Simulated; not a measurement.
{"series": "Ions by the loss of OSiH3 from Si(OSiH3)X2, in the gas", "what_changes": "the ligand X", "about": "These values are gathered from the members' own records, and the series may have further members that aren't given here. A pair of members is compared in the methods that have both. The methods disagree on it if two put it in opposite orders, each by more than any stated margin, and it's otherwise too close to tell if one is within that margin. Signs are counted likewise. A percentage is null where the mean size is within the margin. Agreement between methods doesn't show that they're right.", "quantities": [{"quantity": "the threshold at 0 K of dissociative attachment, with the electron on what is lost, in eV", "methods_and_checks": ["A threshold is the least energy that an electron has to bring for the parts at rest, with no barrier or resonance calculated, and a negative one means that the step gives out energy. Single points in PySCF, in a triple-zeta basis with diffuse functions (quadruple zeta for CCSD(T)), on ωB97X-D3(BJ) structures, with a shared spin–orbit shift and, unless the value is vertical, zero-point energy. A member may never have been made. Each ion has the lowest form that any start reached. Other isomers weren't searched for, and may lie lower. Thresholds of attachment aren't checked against measurements."], "members": [{"member": "e⁻ + SiH2(OSiH3) → SiH2 + SiH3O⁻ (X = H)", "ωB97M-V": 1.15, "PBE0-D3(BJ)": 1.45, "r²SCAN-D4": 1.53, "B2GP-PLYP-D3(BJ)": 1.41, "CCSD(T)": 1.24}, {"member": "e⁻ + SiMe2(OSiH3) → SiMe2 + SiH3O⁻ (X = Me)", "ωB97M-V": 1.22, "PBE0-D3(BJ)": 1.51, "r²SCAN-D4": 1.58, "B2GP-PLYP-D3(BJ)": 1.47, "CCSD(T)": 1.32}, {"member": "e⁻ + SiF2(OSiH3) → SiF2 + SiH3O⁻ (X = F)", "ωB97M-V": 0.23, "PBE0-D3(BJ)": 0.58, "r²SCAN-D4": 0.69, "B2GP-PLYP-D3(BJ)": 0.54, "CCSD(T)": 0.42}, {"member": "e⁻ + SiCl2(OSiH3) → SiCl2 + SiH3O⁻ (X = Cl)", "ωB97M-V": 0.44, "PBE0-D3(BJ)": 0.73, "r²SCAN-D4": 0.81, "B2GP-PLYP-D3(BJ)": 0.71, "CCSD(T)": 0.58}], "agreement": {"margin": 0.05, "all methods": {"on_each_member's_sign": {"agree": 4, "disagree": 0}, "on_each_pair's_order": {"agree": 5, "disagree": 0, "too_close_to_tell": 1}}, "PBE0-D3(BJ) against ωB97M-V": {"on_each_member's_sign": {"agree": 4, "disagree": 0}, "on_each_pair's_order": {"agree": 6, "disagree": 0}, "mean_difference": 0.307, "mean_absolute_difference_as_percent_of_the_mean_size": 40.5, "mean_absolute_difference_in_changes_between_members_as_percent_of_their_mean_size": 5.2}, "r²SCAN-D4 against ωB97M-V": {"on_each_member's_sign": {"agree": 4, "disagree": 0}, "on_each_pair's_order": {"agree": 5, "disagree": 0, "too_close_to_tell": 1}, "mean_difference": 0.393, "mean_absolute_difference_as_percent_of_the_mean_size": 51.6, "mean_absolute_difference_in_changes_between_members_as_percent_of_their_mean_size": 8.4}, "B2GP-PLYP-D3(BJ) against ωB97M-V": {"on_each_member's_sign": {"agree": 4, "disagree": 0}, "on_each_pair's_order": {"agree": 6, "disagree": 0}, "mean_difference": 0.273, "mean_absolute_difference_as_percent_of_the_mean_size": 35.9, "mean_absolute_difference_in_changes_between_members_as_percent_of_their_mean_size": 5.2}, "CCSD(T) against ωB97M-V": {"on_each_member's_sign": {"agree": 4, "disagree": 0}, "on_each_pair's_order": {"agree": 6, "disagree": 0}, "mean_difference": 0.13, "mean_absolute_difference_as_percent_of_the_mean_size": 17.1, "mean_absolute_difference_in_changes_between_members_as_percent_of_their_mean_size": 9.2}}}, {"quantity": "the threshold at 0 K of dissociative ionisation, in eV", "methods_and_checks": ["A threshold is the least energy that an electron has to bring for the parts at rest, with no barrier or resonance calculated, and a negative one means that the step gives out energy. Single points in PySCF, in a triple-zeta basis with diffuse functions (quadruple zeta for CCSD(T)), on ωB97X-D3(BJ) structures, with a shared spin–orbit shift and, unless the value is vertical, zero-point energy. A member may never have been made. Each ion has the lowest form that any start reached. Other isomers weren't searched for, and may lie lower. The check that follows covers only the members that are marked as within it. On 16 measured thresholds of dissociative ionisation (of halomethanes, three hydrides and three carbonyls), ωB97M-V is off by a mean of 0.25 eV (2.1%), which passes the limit of 3% that was set beforehand, as do its trends."], "members": [{"member": "e⁻ + SiH2(OSiH3) → SiH2⁺ + SiH3O + 2 e⁻ (X = H)", "ωB97M-V": 13.37, "PBE0-D3(BJ)": 13.43, "r²SCAN-D4": 13.48, "B2GP-PLYP-D3(BJ)": 13.52, "CCSD(T)": 13.61}, {"member": "e⁻ + SiMe2(OSiH3) → SiMe2⁺ + SiH3O + 2 e⁻ (X = Me)", "ωB97M-V": 12.13, "PBE0-D3(BJ)": 12.13, "r²SCAN-D4": 12.15, "B2GP-PLYP-D3(BJ)": 12.31, "CCSD(T)": 12.43}, {"member": "e⁻ + SiF2(OSiH3) → SiF2⁺ + SiH3O + 2 e⁻ (X = F)", "ωB97M-V": 14.18, "PBE0-D3(BJ)": 14.25, "r²SCAN-D4": 14.22, "B2GP-PLYP-D3(BJ)": 14.39, "CCSD(T)": 14.45}, {"member": "e⁻ + SiCl2(OSiH3) → SiCl2⁺ + SiH3O + 2 e⁻ (X = Cl)", "ωB97M-V": 13.23, "PBE0-D3(BJ)": 13.25, "r²SCAN-D4": 13.22, "B2GP-PLYP-D3(BJ)": 13.42, "CCSD(T)": 13.47}], "agreement": {"margin": 0.05, "all methods": {"on_each_member's_sign": {"agree": 4, "disagree": 0}, "on_each_pair's_order": {"agree": 6, "disagree": 0}}, "PBE0-D3(BJ) against ωB97M-V": {"on_each_member's_sign": {"agree": 4, "disagree": 0}, "on_each_pair's_order": {"agree": 6, "disagree": 0}, "mean_difference": 0.0375, "mean_absolute_difference_as_percent_of_the_mean_size": 0.3, "mean_absolute_difference_in_changes_between_members_as_percent_of_their_mean_size": 4.0}, "r²SCAN-D4 against ωB97M-V": {"on_each_member's_sign": {"agree": 4, "disagree": 0}, "on_each_pair's_order": {"agree": 6, "disagree": 0}, "mean_difference": 0.04, "mean_absolute_difference_as_percent_of_the_mean_size": 0.3, "mean_absolute_difference_in_changes_between_members_as_percent_of_their_mean_size": 6.0}, "B2GP-PLYP-D3(BJ) against ωB97M-V": {"on_each_member's_sign": {"agree": 4, "disagree": 0}, "on_each_pair's_order": {"agree": 6, "disagree": 0}, "mean_difference": 0.183, "mean_absolute_difference_as_percent_of_the_mean_size": 1.4, "mean_absolute_difference_in_changes_between_members_as_percent_of_their_mean_size": 3.0}, "CCSD(T) against ωB97M-V": {"on_each_member's_sign": {"agree": 4, "disagree": 0}, "on_each_pair's_order": {"agree": 6, "disagree": 0}, "mean_difference": 0.262, "mean_absolute_difference_as_percent_of_the_mean_size": 2.0, "mean_absolute_difference_in_changes_between_members_as_percent_of_their_mean_size": 3.3}}}, {"quantity": "the threshold at 0 K of dissociative attachment, with the electron on what remains, in eV", "methods_and_checks": ["A threshold is the least energy that an electron has to bring for the parts at rest, with no barrier or resonance calculated, and a negative one means that the step gives out energy. Single points in PySCF, in a triple-zeta basis with diffuse functions (quadruple zeta for CCSD(T)), on ωB97X-D3(BJ) structures, with a shared spin–orbit shift and, unless the value is vertical, zero-point energy. A member may never have been made. Each ion has the lowest form that any start reached. Other isomers weren't searched for, and may lie lower. Thresholds of attachment aren't checked against measurements."], "members": [{"member": "e⁻ + SiH2(OSiH3) → SiH2⁻ + SiH3O (X = H)", "ωB97M-V": 3.34, "PBE0-D3(BJ)": 3.26, "r²SCAN-D4": 3.23, "B2GP-PLYP-D3(BJ)": 3.59, "CCSD(T)": 3.44}, {"member": "e⁻ + SiMe2(OSiH3) → SiMe2⁻ + SiH3O (X = Me)", "ωB97M-V": 4.07, "PBE0-D3(BJ)": 4.01, "r²SCAN-D4": 4.01, "B2GP-PLYP-D3(BJ)": 4.26, "CCSD(T)": 4.14}, {"member": "e⁻ + SiF2(OSiH3) → SiF2⁻ + SiH3O (X = F)", "ωB97M-V": 3.19, "PBE0-D3(BJ)": 3.18, "r²SCAN-D4": 3.27, "B2GP-PLYP-D3(BJ)": 3.48, "CCSD(T)": 3.43}, {"member": "e⁻ + SiCl2(OSiH3) → SiCl2⁻ + SiH3O (X = Cl)", "ωB97M-V": 2.53, "PBE0-D3(BJ)": 2.49, "r²SCAN-D4": 2.54, "B2GP-PLYP-D3(BJ)": 2.75, "CCSD(T)": 2.68}], "agreement": {"margin": 0.05, "all methods": {"on_each_member's_sign": {"agree": 4, "disagree": 0}, "on_each_pair's_order": {"agree": 5, "disagree": 0, "too_close_to_tell": 1}}, "PBE0-D3(BJ) against ωB97M-V": {"on_each_member's_sign": {"agree": 4, "disagree": 0}, "on_each_pair's_order": {"agree": 6, "disagree": 0}, "mean_difference": -0.0475, "mean_absolute_difference_as_percent_of_the_mean_size": 1.4, "mean_absolute_difference_in_changes_between_members_as_percent_of_their_mean_size": 4.8}, "r²SCAN-D4 against ωB97M-V": {"on_each_member's_sign": {"agree": 4, "disagree": 0}, "on_each_pair's_order": {"agree": 5, "disagree": 0, "too_close_to_tell": 1}, "mean_difference": -0.02, "mean_absolute_difference_as_percent_of_the_mean_size": 2.0, "mean_absolute_difference_in_changes_between_members_as_percent_of_their_mean_size": 13.4}, "B2GP-PLYP-D3(BJ) against ωB97M-V": {"on_each_member's_sign": {"agree": 4, "disagree": 0}, "on_each_pair's_order": {"agree": 6, "disagree": 0}, "mean_difference": 0.237, "mean_absolute_difference_as_percent_of_the_mean_size": 7.2, "mean_absolute_difference_in_changes_between_members_as_percent_of_their_mean_size": 6.9}, "CCSD(T) against ωB97M-V": {"on_each_member's_sign": {"agree": 4, "disagree": 0}, "on_each_pair's_order": {"agree": 5, "disagree": 0, "too_close_to_tell": 1}, "mean_difference": 0.14, "mean_absolute_difference_as_percent_of_the_mean_size": 4.3, "mean_absolute_difference_in_changes_between_members_as_percent_of_their_mean_size": 11.7}}}]}